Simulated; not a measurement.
{"formula": "Ba2Sc2Si2O", "space_group": "I4/mmm", "property": "relaxed structure and formation energy", "method": {"name": "r²SCAN+rVV10", "program": "dft", "known_error": "On layered crystals in our tests, it missed measured formation enthalpies by 0.08 eV per atom and volumes by 1.9% on average. Its competing phases and elements may have used one too. Put on one zero, their energies agreed within 0.13 meV per atom in nine of ten, but about one magnetic run in fifty ended in another state."}, "notes": ["A learned potential took the relaxation's first steps, and DFT finished it. No distortion of lower symmetry was looked for, except any that an order of spins or orbitals brings, so the crystal may be unstable against one.", "The hull is built from a list of measured and predicted phases of these elements, in the same method. Most of those were relaxed by a learned potential and then loosely by DFT, which in a few left the potential's cell as it was.", "In our tests the cohesive energies of 22 transition metals missed by 0.4 eV per atom on average, and a compound carries its elements' errors in proportion.", "Our list of phases has no other structure of this formula, so none was compared."], "caution": "Some of these results are doubtful; see the notes after them.", "structure": {"cell": {"a": 4.429, "c": 17.324}, "sites": [["Ba", "4e", 0, 0, 0.1696], ["Sc", "4c", 0, 0.5, 0], ["Si", "4e", 0, 0, 0.3925], ["O", "2a", 0, 0, 0]], "relaxed_in": "r²SCAN+rVV10", "before_relaxation": {"source": "a guess, made by putting other elements into another crystal's structure, and relaxing or resizing it with learned potentials", "space_group": "I4/mmm", "cell": {"a": 4.432, "c": 17.715}, "sites": [["Ba", "4e", 0, 0, 0.1672], ["Sc", "4c", 0, 0.5, 0], ["Si", "4e", 0, 0, 0.3962], ["O", "2a", 0, 0, 0]]}}, "values": {"formation_energy_eV_per_atom": -1.447, "energy_above_hull_meV_per_atom": 0, "cohesive_energy_eV_per_atom": 5.07, "band_gap_eV": 0.0, "states_at_fermi_level_per_eV_per_atom": 0.014, "unenhanced_sommerfeld_coefficient_mJ_per_K2_per_mol_of_atoms": 0.03, "density_g_per_cm3": 4.27, "volume_Å3_per_atom": 24.27, "magnetic_order": "none", "dimensions_of_bonding": 2, "is_polar": false, "nearest_neighbours_Å": {"Sc–O": 2.21, "Sc–Si": 2.89, "Ba–O": 2.94}, "neighbours": {"Ba": "1 O at 2.94 Å, 5 Si (4 at 3.31 and 1 at 3.86 Å) and 4 Sc at 3.68 Å", "Sc": "2 O at 2.21 Å (180° apart), 4 Si at 2.89 Å and 4 Sc at 3.13 Å", "Si": "4 Sc at 2.89 Å, 5 Ba (4 at 3.31 and 1 at 3.86 Å) and 1 Si at 3.72 Å", "O": "4 Sc at 2.21 Å and 2 Ba at 2.94 Å [OSc₄Ba₂ octahedron]"}, "lowest_mixture_of_other_formulas": [{"formula": "Ba2Si", "space_group": "Pnma", "share_of_atoms": 0.429, "formation_energy_eV_per_atom": -0.471, "structure_is_from": "the Materials Project"}, {"formula": "Sc2O3", "space_group": "Ia-3", "share_of_atoms": 0.238, "formation_energy_eV_per_atom": -3.914, "structure_is_from": "the Materials Project"}, {"formula": "Sc5Si3", "space_group": "P6_3/mcm", "share_of_atoms": 0.191, "formation_energy_eV_per_atom": -0.826, "structure_is_from": "the Materials Project"}, {"formula": "ScSi", "space_group": "Cmcm", "share_of_atoms": 0.143, "formation_energy_eV_per_atom": -0.891, "structure_is_from": "the Materials Project"}], "energy_above_that_mixture_meV_per_atom": -29}, "notes_on_the_results": {"notes": ["The states at the Fermi level are averaged over about 0.1 eV. The mesh of k-points doesn't resolve so few, so they and the Sommerfeld coefficient are only rough.", "The strongest bonds, judged by their lengths, form layers, and the shortest contact between those is Ba–Si at 3.86 Å.", "The formation energy is relative to bcc Ba, hcp Sc (ferromagnetic in r²SCAN+rVV10, unlike the real metal; the moments lower it by about 40 meV per atom), diamond Si and O₂ molecules.", "The relaxed crystal is itself among the listed phases, one built by analogy with a form of La₂Sc₂Si₂O.", "No moments survive from a start with parallel spins.", "Any gap is under 0.05 eV, as the valence and conduction bands touch or nearly do. They are at most 0.01 eV apart.", "Its bands, in r²SCAN+rVV10, touch or overlap only slightly, and that functional can close a real gap."]}, "run_times": {"relaxation_and_ground_state": ["The learned potential PET-MAD, first guess at the structure, which DFT may not use (7 atoms): 6 s on 4 vCPUs (AMD EPYC).", "r²SCAN+rVV10 single point, 4 runs (7 atoms): from 8 s (243 k-points, light settings) to 12 s (512 k-points) on 4 vCPUs (AMD EPYC), summing to 41 s.", "r²SCAN+rVV10 relaxation (7 atoms, 243 k-points, 6 steps): 10 s on 16 vCPUs (AMD EPYC).", "r²SCAN+rVV10 single point with band energies, 2 runs (7 atoms, 243 k-points): 7 s (bands at 157 k-points) and 9 s (bands at 387 k-points) on 16 vCPUs (AMD EPYC).", "r²SCAN+rVV10 single point with band energies (7 atoms, 243 k-points, bands at 3 k-points): 9 s on 4 vCPUs (AMD EPYC).", "Together these used 11 vCPU-minutes."]}}